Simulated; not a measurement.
{"formula": "MoTe3", "space_group": "P2_1/c", "property": "band gap", "method": {"name": "HSE06, without phonons or spin–orbit coupling", "program": "dft", "known_error": "In our one test on a magnet of a 4d or 5d metal HSE06's gap was about 2 eV wider than the measured one, and in 44 magnetic insulators of 3d metals it missed by 0.7 eV on average."}, "notes": ["Spin–orbit coupling, which is left out, may narrow or close this gap.", "In our tests on 257 tellurides, it took 0.2 eV off the gap in the median, and up to 0.6.", "An atomic sphere holds only a third to three quarters of a 4d or 5d ion's spin.", "Coordinates of k are in the reciprocal axes of the conventional cell.", "The remaining notes are on the crystal's structure and ground state.", "r²SCAN+rVV10 can choose the wrong magnetic order, or give one to a crystal that really has none."], "caution": "Some of these results are doubtful; see the notes after them.", "values": {"band_gap_eV": 0.48, "gap_type": "direct", "valence_top_at": "Γ", "conduction_bottom_at": "Γ", "least_direct_gap_eV": 0.48, "band_gap_with_spin_orbit_eV": null, "sizes_of_the_largest_moments_within_atomic_spheres_μB": {"Mo": 0.94}}, "structure": {"cell": {"a": 8.119, "b": 10.866, "c": 11.326, "beta": 117.22}, "sites": [["Mo", "4e", 0.0003, -0.0003, 0.1377], ["Mo", "4e", 0.0293, 0.743, 0.5097], ["Te", "4e", 0.1841, 0.1223, 0.3875], ["Te", "4e", 0.1831, 0.1213, 0.7317], ["Te", "4e", 0.2668, 0.0996, 0.088], ["Te", "4e", 0.2753, 0.5609, 0.0887], ["Te", "4e", 0.2843, 0.6613, 0.4382], ["Te", "4e", 0.2848, 0.6628, 0.7501]], "relaxed_in": "r²SCAN+rVV10", "starting_structure": "a guess, made by putting other elements into another crystal's structure, and relaxing or resizing it with learned potentials"}, "ground_state": {"method": "r²SCAN+rVV10", "program": "dft", "energy_above_hull_meV_per_atom": 58, "band_gap_eV": 0.19, "band_gap_with_spin_orbit_eV": 0.14, "magnetic_order": "antiferromagnetic"}, "notes_on_the_results": {"notes": ["The valence bands are as high at a point near k = (0.17, 0, 0), to within 0.01 eV.", "HSE06 can hold up moments and open a false gap in a compound of a 4d or 5d metal that is really a metal, as many ruthenates and molybdates are.", "HSE06 with spin–orbit coupling isn't set up here for magnets. The change that the coupling makes in r²SCAN+rVV10 would leave a gap of 0.44 eV, but what it does to this partly filled shell there needn't hold in HSE06.", "The remaining notes are on the crystal's structure and ground state.", "The ground state's band edges weren't searched for again with spin–orbit coupling, so its gap with that may be too wide.", "Calculated moments can open a gap as narrow as this crystal's in one that is really a metal, as r²SCAN's do in TaSe₂, though a real gap may also be wider."]}, "run_times": {"this_property": ["HSE06 single point with band energies, 3 runs (32 atoms, 8 k-points, bands at 5 k-points, spin-polarised): 3.2 to 4.5 min each on 32 vCPUs (AMD EPYC), summing to 12 min.", "PBEsol+U single point, 8 runs (32 atoms, 4 k-points, spin-polarised): 35 to 45 s each on 4 vCPUs (AMD EPYC), summing to 5.5 min.", "PBEsol+U search for the lowest filling of the orbitals (32 atoms, 4 k-points, spin-polarised, light settings): 7.1 min on 4 vCPUs (AMD EPYC).", "Together these used 7.2 vCPU-hours."]}}